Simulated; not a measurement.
{"formula": "Na3WO3F3", "space_group": "R3", "property": "effective masses", "method": {"name": "r²SCAN without spin–orbit coupling or phonons, as the bare bands' conductivity masses, averaged over each edge's carriers at 300 K", "program": "The DFT code and BoltzTraP2 26.3.1"}, "notes": ["A carrier's mass is the harmonic mean over directions.", "The distance to the next band is the least at one k-point, among the states within 0.1 eV of the edge.", "Spin–orbit coupling on its heavy atoms can change the masses markedly.", "Values are capped at 50 mₑ. A heavier mass is only rough, and the interpolation's noise can make it far too light.", "Coordinates of k are in the reciprocal axes of the conventional cell.", "The remaining notes are on the crystal's structure and ground state.", "In a wide-gap oxide of Ti, V, Nb, Ta, Mo or W, the gap in r²SCAN is typically 0 to 15% below the measured edge of absorption, by our tests."], "caution": "Some of these results are doubtful; see the notes after them.", "values": {"electron_mass_mₑ": 3.1, "electron_masses_by_direction_mₑ": {"in the ab plane": 2.4, "along c": 6.9}, "electron_density_of_states_mass_mₑ": 3.2, "effective_density_of_conduction_states_at_300_K_per_cm3": 1.4e+20, "conduction_bottom_at": "zone-boundary point k = (0, 0, 1.5)", "distance_to_the_next_conduction_band_eV": 0.47, "hole_mass_mₑ": 14, "hole_masses_by_direction_mₑ": {"in the ab plane": 9.6, "along c": "over 50"}, "hole_density_of_states_mass_mₑ": 26, "effective_density_of_valence_states_at_300_K_per_cm3": 3.4e+21, "valence_top_at": "near k = (0.32, 0.34, 0.19)", "distance_to_the_next_valence_band_eV": 0.09}, "structure": {"cell": {"a": 5.591, "c": 14.602}, "sites": [["Na", "3a", 0, 0, 0], ["Na", "3a", 0, 0, 0.2141], ["Na", "3a", 0, 0, 0.4977], ["W", "3a", 0, 0, 0.7244], ["O", "9b", 0.0277, 0.405, 0.443], ["F", "9b", 0.0822, 0.6925, 0.2893]], "relaxed_in": "r²SCAN", "starting_structure": "a calculated one, made by putting other elements into a structure from the Materials Project or the Crystallography Open Database and relaxing it with the learned potential PET-OMat"}, "ground_state": {"method": "r²SCAN", "program": "dft", "energy_above_hull_meV_per_atom": 0, "magnetic_order": "none"}, "notes_on_the_results": {"notes": ["The valence band comes within 0.02 eV of its top at a point near k = (0.31, 0.33, 0.6) too.", "Holes, whose edge lies at a point near k = (0.32, 0.34, 0.19): 9.63 mₑ in the ab plane and 1700 along c, with a harmonic mean of 14.4. Their band comes within 0.02 eV of that edge at a point near k = (0.31, 0.33, 0.6). Their density-of-states mass, with all bands and valleys, is 26.2 mₑ. At the edge's own wavevector, the next band lies 0.28 eV lower. Among the states within 0.1 eV of the edge, that vertical distance falls to about 0.09 eV."], "on_the_method": {"known_error": "We have no test on bands as narrow as its electrons' and holes', whose masses depend strongly on the functional, and whose real carriers often hop as small polarons."}}, "run_times": {"this_property": ["r²SCAN single point with band energies, 2 runs (10 atoms, 4×4×4 k-mesh): 8 s (bands at 1 k-point) and 17 s (bands at 74 k-points) on 4 vCPUs (Intel Xeon).", "r²SCAN single point with band energies, 3 runs (10 atoms, 4×4×4 k-mesh): from 6 s (bands at 300 k-points) to 10 s (bands at 320 k-points) on 16 vCPUs (AMD EPYC), summing to 25 s.", "BoltzTraP2, band interpolation and Boltzmann transport (10 atoms, 5 bands, 334 irreducible k-points): 6 s on 4 vCPUs (Intel Xeon).", "Together these used 8.7 vCPU-minutes."]}}